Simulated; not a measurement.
{"formula": "K2Zn(SeO4)2·6H2O", "space_group": "P2_1/c", "property": "band gap under pressure", "method": {"name": "r²SCAN, from cells of slightly less and more volume with the shape and atoms relaxed, at 0 K", "program": "dft", "known_error": "In our tests of r²SCAN on nine mostly stiff crystals without moments, the gap's dE/d ln V was on average 1.0 eV from the measured one and its dE/dP 7 meV per GPa, though a soft crystal's error per GPa can be many times that."}, "notes": ["The remaining notes are on the crystal's structure and ground state.", "The gap in r²SCAN is typically 20 to 30% too narrow, by our tests."], "caution": "Some of these results are doubtful; see the notes after them.", "structure": {"cell": {"a": 6.278, "b": 12.307, "c": 9.134, "beta": 103.84}, "sites": [["K", "4e", 0.3407, 0.162, 0.6388], ["Zn", "2a", 0, 0, 0], ["H", "4e", 0.0049, 0.1884, 0.8592], ["H", "4e", 0.073, 0.5991, 0.7648], ["H", "4e", 0.0987, 0.123, 0.2517], ["H", "4e", 0.3175, 0.0833, 0.2132], ["H", "4e", 0.3342, 0.5558, 0.398], ["H", "4e", 0.3327, 0.6398, 0.5277], ["Se", "4e", 0.2761, 0.6333, 0.0856], ["O", "4e", 0.0325, 0.6741, 0.1038], ["O", "4e", 0.036, 0.1141, 0.8308], ["O", "4e", 0.1697, 0.1112, 0.1685], ["O", "4e", 0.254, 0.5679, 0.9261], ["O", "4e", 0.2936, 0.5647, 0.4948], ["O", "4e", 0.3908, 0.5517, 0.2256], ["O", "4e", 0.4392, 0.7391, 0.0904]], "relaxed_in": "r²SCAN", "starting_structure": "a measured one from the Crystallography Open Database"}, "values": {"gap_slope_with_pressure_meV_per_GPa": -26.6, "gap_slope_with_log_volume_eV": 0.71, "least_direct_gap_slope_with_log_volume_eV": -0.6, "hydrostatic_bulk_modulus_GPa": 26.8}, "ground_state": {"method": "r²SCAN", "program": "dft", "energy_above_hull_meV_per_atom": 0, "band_gap_eV": 4.58, "magnetic_order": "none"}, "notes_on_the_results": {"notes": ["With 2% less and more volume (steps of 0.02 in ln V), and the shape and atoms relaxed, the pressure changes by +0.57 and −0.50 GPa, which is a bulk modulus of 26.8 GPa. Each 1% of volume changes a by 0.39%, b by 0.35% and c by 0.25%, and the angles too.", "The r²SCAN gap changes by −16 meV when squeezed and by +13 meV when stretched, so dE/d ln V is 0.71 eV and dE/dP is −26.6 meV per GPa.", "The least direct gap changes by +10 meV when squeezed and by −14 meV when stretched, so its dE/d ln V is −0.60 eV and its dE/dP is 22.3 meV per GPa.", "A slope of under 1 eV in the volume is within the method's error, so even its sign is unsure."]}, "run_times": {"this_property": ["r²SCAN relaxation in a fixed cell, 9 runs (62 atoms, 63 k-points): from 26 s (2 steps) to 3.0 min (6 steps) on 16 vCPUs, summing to 12 min.", "r²SCAN single point with band energies, 3 runs (62 atoms, bands at 40 k-points): from 23 s (20 k-points) to 43 s (12 k-points) on 16 vCPUs, summing to 1.8 min.", "Together these used 3.8 vCPU-hours."]}}